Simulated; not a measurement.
{"formula": "Zr3Al", "space_group": "Pmmn", "property": "Bader charges", "method": {"name": "r²SCAN, with Bader's analysis of the density", "program": "our DFT code", "known_error": "In our tests on over 100 crystals, our DFT code's and VASP's mean charges of an element differed by 0.01 e in the median, and by about 0.3 e at most, in perchlorates, where our DFT code's match a calculation with all the electrons."}, "notes": ["Sites are numbered by element in the order of the structure's list, and are given only where an element's atoms differ by 0.05 e or more.", "A Bader charge is not an oxidation state: in a salt it's usually smaller, and in an alloy it also counts how the atoms share the space.", "Our own script averages the atoms' charges, and gives any maximum of the density on a bond between two like atoms of a non-metal or metalloid to those atoms.", "Electrons between the atoms, as in an electride, count as an atom's unless the density has a maximum there."], "structure": {"origin_choice": 2, "cell": {"a": 5.081, "b": 6.042, "c": 5.535}, "sites": [["Zr", "2a", 0.25, 0.25, 0.1344], ["Zr", "4e", 0.25, 0.001, 0.6609], ["Al", "2b", 0.25, 0.75, 0.17]], "relaxed_in": "r²SCAN", "starting_structure": "a calculated one from the Alexandria database"}, "values": {"mean_charges_e": {"Zr": 0.39, "Al": -1.18}, "charges_of_unlike_sites_e": {"Zr1": 0.43, "Zr2": 0.37}, "mean_basin_volumes_Å3": {"Zr": 20.4, "Al": 23.8}}, "ground_state": {"method": "r²SCAN", "program": "our DFT code", "energy_above_hull_meV_per_atom": 39, "magnetic_order": "none"}, "notes_on_the_results": {"notes": ["The remaining notes are on the crystal's structure and ground state.", "The crystal lies 39 meV per atom above another structure of this formula, one from the Materials Project in space group Pm-3m."]}, "run_times": {"this_property": ["Our DFT code, r²SCAN single point with Bader charges (8 atoms, 504 k-points): 42 s on 4 vCPUs (Intel Xeon)."]}}